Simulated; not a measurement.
{"series": "HfO2 with 2 La on cation sites and 2 Ta on cation sites, in a cell of 32 formula units, as a (001) film", "what_changes": "the strain", "about": "These values are gathered from the members' own records, and the series may have further members that aren't given here. A pair of members is compared in the methods that have both. The methods disagree on it if two put it in opposite orders, each by more than any stated margin, and it's otherwise too close to tell if one is within that margin. Signs are counted likewise. A percentage is null where the mean size is within the margin. Agreement between methods doesn't show that they're right.", "quantities": [{"quantity": "the monoclinic (P2₁/c) phase's energy over that of the polar phase in the film's named orientation, in meV per formula unit", "methods_and_checks": ["DFT, from structures that the learned potential PET-MAD proposed. Each semilocal functional has its own relaxations, and any other method is a single point on those of r²SCAN+rVV10. A film is a bulk cell, strained from its own composition's stress-free polar phase. This phase takes its lowest orientation on that plane in r²SCAN+rVV10, while the polar one that it's set against isn't turned. The other methods mostly keep that orientation, which needn't be their lowest. The nearest checks against measurements follow, for r²SCAN+rVV10. The tetragonal phase's energy over the monoclinic's at 0 K, against the heats of that change in hot HfO2 and ZrO2: 28% too high on 2 values (mark 30%); the change is 98% off. This missed our marks. Whether the dopants with which one lab found a high remanent polarisation (Y, La, Sr, Ba, Nd, Sm and Er) favour polar over monoclinic HfO2, at 6.25%, more than those with a low one (Al, Ga, In, Mg, Co and Ni): 42 of 42 pairs go the right way. This met our marks. The order within either group wasn't tested. Which way HfO2's phases move with more Y, Sr, Ba, Mg or Ce, against experiment: 5 of 6 go the right way. This met our marks. The wrong one is Mg's."], "members": [{"member": "-2%", "r²SCAN+rVV10": -13.0, "r²SCAN": -30.9, "PBEsol": -28.9, "LDA": -15.0, "HSE06": -36.9}, {"member": "0%", "r²SCAN+rVV10": -18.6, "r²SCAN": -32.8, "PBEsol": -34.6, "LDA": -23.4, "HSE06": -38.4}, {"member": "2%", "r²SCAN+rVV10": -55.9, "r²SCAN": -72.9, "PBEsol": -72.3, "LDA": -61.0, "HSE06": -76.6}], "agreement": {"margin": 2.0, "all methods": {"on_each_member's_sign": {"agree": 3, "disagree": 0}, "on_each_pair's_order": {"agree": 2, "disagree": 0, "too_close_to_tell": 1}}, "r²SCAN against r²SCAN+rVV10": {"on_each_member's_sign": {"agree": 3, "disagree": 0}, "on_each_pair's_order": {"agree": 2, "disagree": 0, "too_close_to_tell": 1}, "mean_difference": -16.4, "mean_absolute_difference_as_percent_of_the_mean_size": 56.1, "mean_absolute_difference_in_changes_between_members_as_percent_of_their_mean_size": 8.6}, "PBEsol against r²SCAN+rVV10": {"on_each_member's_sign": {"agree": 3, "disagree": 0}, "on_each_pair's_order": {"agree": 3, "disagree": 0}, "mean_difference": -16.1, "mean_absolute_difference_as_percent_of_the_mean_size": 55.2, "mean_absolute_difference_in_changes_between_members_as_percent_of_their_mean_size": 1.2}, "LDA against r²SCAN+rVV10": {"on_each_member's_sign": {"agree": 3, "disagree": 0}, "on_each_pair's_order": {"agree": 3, "disagree": 0}, "mean_difference": -3.97, "mean_absolute_difference_as_percent_of_the_mean_size": 13.6, "mean_absolute_difference_in_changes_between_members_as_percent_of_their_mean_size": 7.2}, "HSE06 against r²SCAN+rVV10": {"on_each_member's_sign": {"agree": 3, "disagree": 0}, "on_each_pair's_order": {"agree": 2, "disagree": 0, "too_close_to_tell": 1}, "mean_difference": -21.5, "mean_absolute_difference_as_percent_of_the_mean_size": 73.6, "mean_absolute_difference_in_changes_between_members_as_percent_of_their_mean_size": 9.6}}}, {"quantity": "the tetragonal (P4₂/nmc) phase's energy over that of the polar phase in the film's named orientation, in meV per formula unit", "methods_and_checks": ["DFT, from structures that the learned potential PET-MAD proposed. Each semilocal functional has its own relaxations, and any other method is a single point on those of r²SCAN+rVV10. A film is a bulk cell, strained from its own composition's stress-free polar phase. This phase takes its lowest orientation on that plane in r²SCAN+rVV10, while the polar one that it's set against isn't turned. The other methods mostly keep that orientation, which needn't be their lowest. The nearest checks against measurements follow, for r²SCAN+rVV10. The tetragonal phase's energy over the monoclinic's at 0 K, against the heats of that change in hot HfO2 and ZrO2: 28% too high on 2 values (mark 30%); the change is 98% off. This missed our marks. Whether the dopants with which one lab found a high remanent polarisation (Y, La, Sr, Ba, Nd, Sm and Er) favour polar over monoclinic HfO2, at 6.25%, more than those with a low one (Al, Ga, In, Mg, Co and Ni): 42 of 42 pairs go the right way. This met our marks. The order within either group wasn't tested. Which way HfO2's phases move with more Y, Sr, Ba, Mg or Ce, against experiment: 5 of 6 go the right way. This met our marks. The wrong one is Mg's."], "members": [{"member": "-2%", "note": "Its own record lists a doubt. The cell that is listed as tetragonal is so only on average. It has distorted with the cell's own period, and only 32% of the Hf and Zr that could have eight bonds keep them. An undistorted tetragonal phase would lie higher.", "r²SCAN+rVV10": 23.9, "r²SCAN": 15.8, "PBEsol": 19.1, "LDA": 22.9, "HSE06": 7.3}, {"member": "0%", "note": "Its own record lists a doubt. The cell that is listed as tetragonal is so only on average. It has distorted with the cell's own period, and only 43% of the Hf and Zr that could have eight bonds keep them. An undistorted tetragonal phase would lie higher.", "r²SCAN+rVV10": 43.3, "r²SCAN": 38.8, "PBEsol": 37.8, "LDA": 39.5, "HSE06": 36.5}, {"member": "2%", "note": "No value, as the tetragonal phase distorted past our own limits for counting it as that phase."}], "agreement": {"margin": 2.0, "all methods": {"on_each_member's_sign": {"agree": 2, "disagree": 0}, "on_each_pair's_order": {"agree": 1, "disagree": 0}}, "r²SCAN against r²SCAN+rVV10": {"on_each_member's_sign": {"agree": 2, "disagree": 0}, "on_each_pair's_order": {"agree": 1, "disagree": 0}, "mean_difference": -6.3, "mean_absolute_difference_as_percent_of_the_mean_size": 18.8, "mean_absolute_difference_in_changes_between_members_as_percent_of_their_mean_size": 18.6}, "PBEsol against r²SCAN+rVV10": {"on_each_member's_sign": {"agree": 2, "disagree": 0}, "on_each_pair's_order": {"agree": 1, "disagree": 0}, "mean_difference": -5.15, "mean_absolute_difference_as_percent_of_the_mean_size": 15.3, "mean_absolute_difference_in_changes_between_members_as_percent_of_their_mean_size": 3.6}, "LDA against r²SCAN+rVV10": {"on_each_member's_sign": {"agree": 2, "disagree": 0}, "on_each_pair's_order": {"agree": 1, "disagree": 0}, "mean_difference": -2.4, "mean_absolute_difference_as_percent_of_the_mean_size": 7.1, "mean_absolute_difference_in_changes_between_members_as_percent_of_their_mean_size": 14.4}, "HSE06 against r²SCAN+rVV10": {"on_each_member's_sign": {"agree": 2, "disagree": 0}, "on_each_pair's_order": {"agree": 1, "disagree": 0}, "mean_difference": -11.7, "mean_absolute_difference_as_percent_of_the_mean_size": 34.8, "mean_absolute_difference_in_changes_between_members_as_percent_of_their_mean_size": 50.5}}}, {"quantity": "the best-oriented polar phase's energy over that of the polar phase in the film's named orientation, in meV per formula unit", "methods_and_checks": ["DFT, from structures that the learned potential PET-MAD proposed. Each semilocal functional has its own relaxations, and any other method is a single point on those of r²SCAN+rVV10. A film is a bulk cell, strained from its own composition's stress-free polar phase. This phase takes its lowest orientation on that plane in r²SCAN+rVV10, while the polar one that it's set against isn't turned. The other methods mostly keep that orientation, which needn't be their lowest. The nearest checks against measurements follow, for r²SCAN+rVV10. The tetragonal phase's energy over the monoclinic's at 0 K, against the heats of that change in hot HfO2 and ZrO2: 28% too high on 2 values (mark 30%); the change is 98% off. This missed our marks. Whether the dopants with which one lab found a high remanent polarisation (Y, La, Sr, Ba, Nd, Sm and Er) favour polar over monoclinic HfO2, at 6.25%, more than those with a low one (Al, Ga, In, Mg, Co and Ni): 42 of 42 pairs go the right way. This met our marks. The order within either group wasn't tested. Which way HfO2's phases move with more Y, Sr, Ba, Mg or Ce, against experiment: 5 of 6 go the right way. This met our marks. The wrong one is Mg's."], "members": [{"member": "-2%", "r²SCAN+rVV10": -23.0, "r²SCAN": -21.2, "PBEsol": -22.0, "LDA": -23.6, "HSE06": -32.0}, {"member": "0%", "r²SCAN+rVV10": 0.0, "r²SCAN": 0.0, "PBEsol": 0.0, "LDA": 0.0, "HSE06": 0.0}, {"member": "2%", "r²SCAN+rVV10": -11.3, "r²SCAN": -11.5, "PBEsol": -10.5, "LDA": -10.1, "HSE06": -9.4}], "agreement": {"margin": 2.0, "all methods": {"on_each_member's_sign": {"agree": 2, "disagree": 0, "too_close_to_tell": 1}, "on_each_pair's_order": {"agree": 3, "disagree": 0}}, "r²SCAN against r²SCAN+rVV10": {"on_each_member's_sign": {"agree": 2, "disagree": 0, "too_close_to_tell": 1}, "on_each_pair's_order": {"agree": 3, "disagree": 0}, "mean_difference": 0.533, "mean_absolute_difference_as_percent_of_the_mean_size": 5.8, "mean_absolute_difference_in_changes_between_members_as_percent_of_their_mean_size": 8.7}, "PBEsol against r²SCAN+rVV10": {"on_each_member's_sign": {"agree": 2, "disagree": 0, "too_close_to_tell": 1}, "on_each_pair's_order": {"agree": 3, "disagree": 0}, "mean_difference": 0.6, "mean_absolute_difference_as_percent_of_the_mean_size": 5.2, "mean_absolute_difference_in_changes_between_members_as_percent_of_their_mean_size": 4.3}, "LDA against r²SCAN+rVV10": {"on_each_member's_sign": {"agree": 2, "disagree": 0, "too_close_to_tell": 1}, "on_each_pair's_order": {"agree": 3, "disagree": 0}, "mean_difference": 0.2, "mean_absolute_difference_as_percent_of_the_mean_size": 5.2, "mean_absolute_difference_in_changes_between_members_as_percent_of_their_mean_size": 7.8}, "HSE06 against r²SCAN+rVV10": {"on_each_member's_sign": {"agree": 2, "disagree": 0, "too_close_to_tell": 1}, "on_each_pair's_order": {"agree": 3, "disagree": 0}, "mean_difference": -2.37, "mean_absolute_difference_as_percent_of_the_mean_size": 31.8, "mean_absolute_difference_in_changes_between_members_as_percent_of_their_mean_size": 47.4}}}, {"quantity": "the polar phase's gap, in eV", "methods_and_checks": ["DFT, from structures that the learned potential PET-MAD proposed. Each semilocal functional has its own relaxations, and any other method is a single point on those of r²SCAN+rVV10. A film is a bulk cell, strained from its own composition's stress-free polar phase. The gap counts a defect's level. The nearest checks against measurements follow. The HSE06 gap, against a film of Hf0.5Zr0.5O2: 6% too high on 1 value (mark 10%). This met our marks."], "members": [{"member": "-2%", "r²SCAN+rVV10": 4.15, "r²SCAN": 4.16, "PBEsol": 3.65, "LDA": 3.64, "HSE06": 5.31}, {"member": "0%", "r²SCAN+rVV10": 4.16, "r²SCAN": 4.18, "PBEsol": 3.67, "LDA": 3.66, "HSE06": 5.31}, {"member": "2%", "r²SCAN+rVV10": 4.2, "r²SCAN": 4.25, "PBEsol": 3.7, "LDA": 3.66, "HSE06": 5.34}], "agreement": {"margin": 0.03, "all methods": {"on_each_member's_sign": {"agree": 3, "disagree": 0}, "on_each_pair's_order": {"agree": 0, "disagree": 0, "too_close_to_tell": 3}}, "r²SCAN against r²SCAN+rVV10": {"on_each_member's_sign": {"agree": 3, "disagree": 0}, "on_each_pair's_order": {"agree": 2, "disagree": 0, "too_close_to_tell": 1}, "mean_difference": 0.0267, "mean_absolute_difference_as_percent_of_the_mean_size": 0.6, "mean_absolute_difference_in_changes_between_members_as_percent_of_their_mean_size": 80.0}, "PBEsol against r²SCAN+rVV10": {"on_each_member's_sign": {"agree": 3, "disagree": 0}, "on_each_pair's_order": {"agree": 1, "disagree": 0, "too_close_to_tell": 2}, "mean_difference": -0.497, "mean_absolute_difference_as_percent_of_the_mean_size": 11.9, "mean_absolute_difference_in_changes_between_members_as_percent_of_their_mean_size": 20.0}, "LDA against r²SCAN+rVV10": {"on_each_member's_sign": {"agree": 3, "disagree": 0}, "on_each_pair's_order": {"agree": 0, "disagree": 0, "too_close_to_tell": 3}, "mean_difference": -0.517, "mean_absolute_difference_as_percent_of_the_mean_size": 12.4, "mean_absolute_difference_in_changes_between_members_as_percent_of_their_mean_size": 80.0}, "HSE06 against r²SCAN+rVV10": {"on_each_member's_sign": {"agree": 3, "disagree": 0}, "on_each_pair's_order": {"agree": 0, "disagree": 0, "too_close_to_tell": 3}, "mean_difference": 1.15, "mean_absolute_difference_as_percent_of_the_mean_size": 27.6, "mean_absolute_difference_in_changes_between_members_as_percent_of_their_mean_size": 40.0}}}, {"quantity": "the barrier to uniform reversal by the tetragonal structure, in meV per formula unit", "methods_and_checks": ["DFT, from structures that the learned potential PET-MAD proposed. Each semilocal functional has its own relaxations, and any other method is a single point on those of r²SCAN+rVV10. A film is a bulk cell, strained from its own composition's stress-free polar phase. A barrier is its top over the starting state, so it leaves out the larger climb from any lower structure on the way. Barriers have no measured values. The nearest checks against measurements follow, for r²SCAN+rVV10. The steepest slope of a uniform reversal's energy against its polarisation, on the route where it's least, against the coercive fields along c of (111) HfO2 films with Ce, Y or Zr: 7.7 times as large on 5 values (mark 50%). This missed our marks. Films switch by nuclei and moving walls."], "members": [{"member": "-2%", "r²SCAN+rVV10": 66.3, "r²SCAN": 66.2, "PBEsol": 58.6, "LDA": 54.3, "HSE06": 59.9}, {"member": "0%", "r²SCAN+rVV10": 56.7, "r²SCAN": 55.2, "PBEsol": 52.1, "LDA": 52.6, "HSE06": 51.8}, {"member": "2%", "note": "Its own record lists a doubt. In r²SCAN+rVV10 the band by the tetragonal structure passes through a structure 40 meV per formula unit below both polar states. The barrier that is given counts from the start, and the climb out of that structure is larger. In r²SCAN the band by the tetragonal structure doubles back, so its top (27.6 meV per formula unit) isn't counted as this route's barrier. In PBEsol the band by the tetragonal structure falls into another phase, and has its top between two forms of that, so its top (36.3 meV per formula unit) isn't counted as this route's barrier. In LDA the band by the tetragonal structure falls into another phase, and has its top between two forms of that, so its top (47.6 meV per formula unit) isn't counted as this route's barrier.", "r²SCAN+rVV10": 38.6, "HSE06": 30.9}], "agreement": {"margin": 2.0, "all methods": {"on_each_member's_sign": {"agree": 3, "disagree": 0}, "on_each_pair's_order": {"agree": 2, "disagree": 0, "too_close_to_tell": 1}}, "HSE06 against r²SCAN+rVV10": {"on_each_member's_sign": {"agree": 3, "disagree": 0}, "on_each_pair's_order": {"agree": 3, "disagree": 0}, "mean_difference": -6.33, "mean_absolute_difference_as_percent_of_the_mean_size": 11.8, "mean_absolute_difference_in_changes_between_members_as_percent_of_their_mean_size": 10.1}, "r²SCAN against r²SCAN+rVV10": {"on_each_member's_sign": {"agree": 2, "disagree": 0}, "on_each_pair's_order": {"agree": 1, "disagree": 0}, "mean_difference": -0.8, "mean_absolute_difference_as_percent_of_the_mean_size": 1.3, "mean_absolute_difference_in_changes_between_members_as_percent_of_their_mean_size": 14.6}, "PBEsol against r²SCAN+rVV10": {"on_each_member's_sign": {"agree": 2, "disagree": 0}, "on_each_pair's_order": {"agree": 1, "disagree": 0}, "mean_difference": -6.15, "mean_absolute_difference_as_percent_of_the_mean_size": 10.0, "mean_absolute_difference_in_changes_between_members_as_percent_of_their_mean_size": 32.3}, "LDA against r²SCAN+rVV10": {"on_each_member's_sign": {"agree": 2, "disagree": 0}, "on_each_pair's_order": {"agree": 0, "disagree": 0, "too_close_to_tell": 1}, "mean_difference": -8.05, "mean_absolute_difference_as_percent_of_the_mean_size": 13.1, "mean_absolute_difference_in_changes_between_members_as_percent_of_their_mean_size": 82.3}}}, {"quantity": "the barrier to uniform reversal across the cation planes, in meV per formula unit", "methods_and_checks": ["DFT, from structures that the learned potential PET-MAD proposed. Each semilocal functional has its own relaxations, and any other method is a single point on those of r²SCAN+rVV10. A film is a bulk cell, strained from its own composition's stress-free polar phase. A barrier is its top over the starting state, so it leaves out the larger climb from any lower structure on the way. Barriers have no measured values. The nearest checks against measurements follow, for r²SCAN+rVV10. The steepest slope of a uniform reversal's energy against its polarisation, on the route where it's least, against the coercive fields along c of (111) HfO2 films with Ce, Y or Zr: 7.7 times as large on 5 values (mark 50%). This missed our marks. Films switch by nuclei and moving walls."], "members": [{"member": "-2%", "r²SCAN+rVV10": 135.3, "r²SCAN": 143.9, "PBEsol": 135.3, "LDA": 136.1, "HSE06": 155.5}, {"member": "0%", "r²SCAN+rVV10": 154.3, "r²SCAN": 167.5, "PBEsol": 155.6, "LDA": 152.4, "HSE06": 182.7}, {"member": "2%", "r²SCAN+rVV10": 164.9, "r²SCAN": 186.0, "PBEsol": 165.3, "LDA": 153.3, "HSE06": 201.2}], "agreement": {"margin": 2.0, "all methods": {"on_each_member's_sign": {"agree": 3, "disagree": 0}, "on_each_pair's_order": {"agree": 2, "disagree": 0, "too_close_to_tell": 1}}, "r²SCAN against r²SCAN+rVV10": {"on_each_member's_sign": {"agree": 3, "disagree": 0}, "on_each_pair's_order": {"agree": 3, "disagree": 0}, "mean_difference": 14.3, "mean_absolute_difference_as_percent_of_the_mean_size": 9.4, "mean_absolute_difference_in_changes_between_members_as_percent_of_their_mean_size": 42.2}, "PBEsol against r²SCAN+rVV10": {"on_each_member's_sign": {"agree": 3, "disagree": 0}, "on_each_pair's_order": {"agree": 3, "disagree": 0}, "mean_difference": 0.567, "mean_absolute_difference_as_percent_of_the_mean_size": 0.4, "mean_absolute_difference_in_changes_between_members_as_percent_of_their_mean_size": 4.4}, "LDA against r²SCAN+rVV10": {"on_each_member's_sign": {"agree": 3, "disagree": 0}, "on_each_pair's_order": {"agree": 2, "disagree": 0, "too_close_to_tell": 1}, "mean_difference": -4.23, "mean_absolute_difference_as_percent_of_the_mean_size": 3.1, "mean_absolute_difference_in_changes_between_members_as_percent_of_their_mean_size": 41.9}, "HSE06 against r²SCAN+rVV10": {"on_each_member's_sign": {"agree": 3, "disagree": 0}, "on_each_pair's_order": {"agree": 3, "disagree": 0}, "mean_difference": 28.3, "mean_absolute_difference_as_percent_of_the_mean_size": 18.7, "mean_absolute_difference_in_changes_between_members_as_percent_of_their_mean_size": 54.4}}}, {"quantity": "the barrier on the lowest free path found, in meV per formula unit", "methods_and_checks": ["DFT, from structures that the learned potential PET-MAD proposed. Each semilocal functional has its own relaxations, and any other method is a single point on those of r²SCAN+rVV10. A film is a bulk cell, strained from its own composition's stress-free polar phase. A barrier is its top over the starting state, so it leaves out the larger climb from any lower structure on the way. On a free path the rows of atoms needn't reverse in step, so its barrier depends on the cell's size. The main method is r²SCAN+rVV10. The other methods have only the saddle that is highest in the main one. Barriers have no measured values. The nearest checks against measurements follow, for r²SCAN+rVV10. The steepest slope of a uniform reversal's energy against its polarisation, on the route where it's least, against the coercive fields along c of (111) HfO2 films with Ce, Y or Zr: 7.7 times as large on 5 values (mark 50%). This missed our marks. Films switch by nuclei and moving walls."], "members": [{"member": "-2%", "r²SCAN+rVV10": 33.5, "r²SCAN": 34.2, "PBEsol": 32.4, "LDA": 33.8, "HSE06": 36.3}, {"member": "0%", "r²SCAN+rVV10": 39.6, "r²SCAN": 41.4, "PBEsol": 38.1, "LDA": 39.0, "HSE06": 43.7}, {"member": "2%", "note": "Its own record lists a doubt. In PET-MAD the free path passes through a structure 65 meV per formula unit below both polar states. The barrier that is given counts from the start, and the climb out of that structure is larger. On the free path HSE06 has only a point at the r²SCAN+rVV10 top, and is much lower there. Its own top may lie elsewhere on that path and be higher.", "r²SCAN+rVV10": 9.5, "r²SCAN": 1.5, "PBEsol": 8.3, "LDA": 19.9, "HSE06": 0.4}], "agreement": {"margin": 2.0, "all methods": {"on_each_member's_sign": {"agree": 2, "disagree": 0, "too_close_to_tell": 1}, "on_each_pair's_order": {"agree": 3, "disagree": 0}}, "r²SCAN against r²SCAN+rVV10": {"on_each_member's_sign": {"agree": 2, "disagree": 0, "too_close_to_tell": 1}, "on_each_pair's_order": {"agree": 3, "disagree": 0}, "mean_difference": -1.83, "mean_absolute_difference_as_percent_of_the_mean_size": 12.7, "mean_absolute_difference_in_changes_between_members_as_percent_of_their_mean_size": 32.6}, "PBEsol against r²SCAN+rVV10": {"on_each_member's_sign": {"agree": 3, "disagree": 0}, "on_each_pair's_order": {"agree": 3, "disagree": 0}, "mean_difference": -1.27, "mean_absolute_difference_as_percent_of_the_mean_size": 4.6, "mean_absolute_difference_in_changes_between_members_as_percent_of_their_mean_size": 1.3}, "LDA against r²SCAN+rVV10": {"on_each_member's_sign": {"agree": 3, "disagree": 0}, "on_each_pair's_order": {"agree": 3, "disagree": 0}, "mean_difference": 3.37, "mean_absolute_difference_as_percent_of_the_mean_size": 13.7, "mean_absolute_difference_in_changes_between_members_as_percent_of_their_mean_size": 36.5}, "HSE06 against r²SCAN+rVV10": {"on_each_member's_sign": {"agree": 2, "disagree": 0, "too_close_to_tell": 1}, "on_each_pair's_order": {"agree": 3, "disagree": 0}, "mean_difference": -0.733, "mean_absolute_difference_as_percent_of_the_mean_size": 19.4, "mean_absolute_difference_in_changes_between_members_as_percent_of_their_mean_size": 43.9}}}, {"quantity": "the polarisation that reverses by the tetragonal structure, in μC/cm²", "methods_and_checks": ["DFT, from structures that the learned potential PET-MAD proposed. Each semilocal functional has its own relaxations, and any other method is a single point on those of r²SCAN+rVV10. A film is a bulk cell, strained from its own composition's stress-free polar phase. The nearest checks against measurements follow, for r²SCAN+rVV10. The polarisation by the tetragonal route, against spontaneous ones inferred from Y-doped HfO2 films: 12% off on 3 values (mark 20%). This met our marks. That polarisation, against √3 times the remanent one of (111) HfO2 films with Ce, Y or Zr: 2.1 times as large on 5 values (mark 20%); the changes are 46% off; 2 of 2 go the right way. This missed our marks. A remanent value counts only the part of a film that is polar and switches."], "members": [{"member": "-2%", "r²SCAN+rVV10": 57.6, "r²SCAN": 55.9, "PBEsol": 57.4, "LDA": 59.1}, {"member": "0%", "r²SCAN+rVV10": 51.7, "r²SCAN": 49.4, "PBEsol": 51.8, "LDA": 54.2}, {"member": "2%", "r²SCAN+rVV10": 43.6, "r²SCAN": 39.0, "PBEsol": 44.0, "LDA": 48.1}], "agreement": {"margin": 0.3, "all methods": {"on_each_member's_sign": {"agree": 3, "disagree": 0}, "on_each_pair's_order": {"agree": 3, "disagree": 0}}, "r²SCAN against r²SCAN+rVV10": {"on_each_member's_sign": {"agree": 3, "disagree": 0}, "on_each_pair's_order": {"agree": 3, "disagree": 0}, "mean_difference": -2.87, "mean_absolute_difference_as_percent_of_the_mean_size": 5.6, "mean_absolute_difference_in_changes_between_members_as_percent_of_their_mean_size": 20.7}, "PBEsol against r²SCAN+rVV10": {"on_each_member's_sign": {"agree": 3, "disagree": 0}, "on_each_pair's_order": {"agree": 3, "disagree": 0}, "mean_difference": 0.1, "mean_absolute_difference_as_percent_of_the_mean_size": 0.5, "mean_absolute_difference_in_changes_between_members_as_percent_of_their_mean_size": 4.3}, "LDA against r²SCAN+rVV10": {"on_each_member's_sign": {"agree": 3, "disagree": 0}, "on_each_pair's_order": {"agree": 3, "disagree": 0}, "mean_difference": 2.83, "mean_absolute_difference_as_percent_of_the_mean_size": 5.6, "mean_absolute_difference_in_changes_between_members_as_percent_of_their_mean_size": 21.4}}}, {"quantity": "the polarisation that reverses across the cation planes, in μC/cm²", "methods_and_checks": ["DFT, from structures that the learned potential PET-MAD proposed. Each semilocal functional has its own relaxations, and any other method is a single point on those of r²SCAN+rVV10. A film is a bulk cell, strained from its own composition's stress-free polar phase. The nearest checks against measurements follow, for r²SCAN+rVV10. The polarisation by the tetragonal route, against spontaneous ones inferred from Y-doped HfO2 films: 12% off on 3 values (mark 20%). This met our marks. That polarisation, against √3 times the remanent one of (111) HfO2 films with Ce, Y or Zr: 2.1 times as large on 5 values (mark 20%); the changes are 46% off; 2 of 2 go the right way. This missed our marks. A remanent value counts only the part of a film that is polar and switches."], "members": [{"member": "-2%", "r²SCAN+rVV10": 67.6, "r²SCAN": 68.6, "PBEsol": 68.0, "LDA": 68.6}, {"member": "0%", "r²SCAN+rVV10": 68.7, "r²SCAN": 70.3, "PBEsol": 68.7, "LDA": 68.4}, {"member": "2%", "r²SCAN+rVV10": 72.1, "r²SCAN": 75.7, "PBEsol": 71.9, "LDA": 69.8}], "agreement": {"margin": 0.3, "all methods": {"on_each_member's_sign": {"agree": 3, "disagree": 0}, "on_each_pair's_order": {"agree": 2, "disagree": 0, "too_close_to_tell": 1}}, "r²SCAN against r²SCAN+rVV10": {"on_each_member's_sign": {"agree": 3, "disagree": 0}, "on_each_pair's_order": {"agree": 3, "disagree": 0}, "mean_difference": 2.07, "mean_absolute_difference_as_percent_of_the_mean_size": 3.0, "mean_absolute_difference_in_changes_between_members_as_percent_of_their_mean_size": 57.8}, "PBEsol against r²SCAN+rVV10": {"on_each_member's_sign": {"agree": 3, "disagree": 0}, "on_each_pair's_order": {"agree": 3, "disagree": 0}, "mean_difference": 0.0667, "mean_absolute_difference_as_percent_of_the_mean_size": 0.3, "mean_absolute_difference_in_changes_between_members_as_percent_of_their_mean_size": 13.3}, "LDA against r²SCAN+rVV10": {"on_each_member's_sign": {"agree": 3, "disagree": 0}, "on_each_pair's_order": {"agree": 2, "disagree": 0, "too_close_to_tell": 1}, "mean_difference": -0.533, "mean_absolute_difference_as_percent_of_the_mean_size": 1.7, "mean_absolute_difference_in_changes_between_members_as_percent_of_their_mean_size": 73.3}}}]}